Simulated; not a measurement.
{"formula": "SrMgPt2Zn2", "space_group": "P-3m1", "property": "Bader charges", "method": {"name": "r²SCAN, with Bader's analysis of the density", "program": "our DFT code", "known_error": "In our tests on over 100 crystals, our DFT code's and VASP's mean charges of an element differed by 0.01 e in the median, and by about 0.3 e at most, in perchlorates, where our DFT code's match a calculation with all the electrons."}, "notes": ["A Bader charge is not an oxidation state: in a salt it's usually smaller, and in an alloy it also counts how the atoms share the space.", "Our own script averages the atoms' charges, and gives any maximum of the density on a bond between two like atoms of a non-metal or metalloid to those atoms.", "Electrons between the atoms, as in an electride, count as an atom's unless the density has a maximum there.", "The values leave out spin–orbit coupling."], "values": {"mean_charges_e": {"Sr": 1.42, "Mg": 1.6, "Pt": -1.63, "Zn": 0.12}, "mean_basin_volumes_Å3": {"Sr": 19.6, "Mg": 5.8, "Pt": 30.6, "Zn": 16.3}}, "structure": {"cell": {"a": 4.371, "c": 7.2}, "sites": [["Sr", "1a", 0, 0, 0], ["Mg", "1b", 0, 0, 0.5], ["Pt", "2d", "1/3", "2/3", 0.3072], ["Zn", "2d", "1/3", "2/3", 0.6815]], "relaxed_in": "r²SCAN", "starting_structure": "a calculated one from the Alexandria database"}, "ground_state": {"method": "r²SCAN", "program": "our DFT code", "energy_above_hull_meV_per_atom": 0, "magnetic_order": "none"}, "run_times": {"this_property": ["Our DFT code, r²SCAN single point with Bader charges (6 atoms, 847 k-points): 16 s on 4 vCPUs (AMD EPYC)."]}}